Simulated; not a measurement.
{"formula": "SrGeO2S", "space_group": "Cmcm", "property": "effective masses", "method": {"name": "r²SCAN without spin–orbit coupling or phonons, as the bare bands' conductivity masses, averaged over each edge's carriers at 300 K", "program": "The DFT code and BoltzTraP2 26.3.1", "known_error": "In our tests against HSE06 with spin–orbit coupling, r²SCAN's mean masses were 8% off for the electrons of 12 semiconductors and 13% off for the holes of nine, which were mostly too light."}, "notes": ["A carrier's mass is the harmonic mean over directions.", "The distance to the next band is the least at one k-point, among the states within 0.1 eV of the edge.", "The remaining notes are on the crystal's structure and ground state.", "The gap in r²SCAN is typically 20 to 30% too narrow, by our tests."], "structure": {"cell": {"a": 5.899, "b": 11.498, "c": 5.277}, "sites": [["Sr", "4c", 0, 0.1374, 0.25], ["Ge", "4c", 0, 0.5385, 0.25], ["O", "8e", 0.2892, 0, 0], ["S", "4c", 0, 0.7307, 0.25]], "relaxed_in": "r²SCAN", "starting_structure": "a calculated one from the Alexandria database"}, "values": {"electron_mass_mₑ": 0.43, "electron_masses_by_direction_mₑ": {"along c": 0.32, "along b": 0.44, "along a": 0.64}, "electron_density_of_states_mass_mₑ": 0.44, "effective_density_of_conduction_states_at_300_K_per_cm3": 7.2e+18, "conduction_bottom_at": "Γ", "distance_to_the_next_conduction_band_eV": 1.47, "hole_mass_mₑ": 1.9, "hole_masses_by_direction_mₑ": {"along a": 1.4, "along c": 1.6, "along b": 3.8}, "hole_density_of_states_mass_mₑ": 2.5, "effective_density_of_valence_states_at_300_K_per_cm3": 9.7e+19, "valence_top_at": "Γ", "distance_to_the_next_valence_band_eV": 0.0}, "ground_state": {"method": "r²SCAN", "program": "dft", "energy_above_hull_meV_per_atom": 82, "magnetic_order": "none"}, "run_times": {"this_property": ["r²SCAN single point with band energies, 2 runs (10 atoms, 48 k-points): 14 s (bands at 60 k-points) and 14 s (bands at 75 k-points) on 4 vCPUs (AMD EPYC).", "r²SCAN single point with band energies, 4 runs (10 atoms, 48 k-points): from 10 s (bands at 248 k-points) to 13 s (bands at 320 k-points) on 16 vCPUs (AMD EPYC), summing to 45 s.", "BoltzTraP2, band interpolation and Boltzmann transport (10 atoms, 3 bands, 633 irreducible k-points): 26 s on 4 vCPUs (AMD EPYC).", "Together these used 16 vCPU-minutes."]}}